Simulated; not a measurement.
{"formula": "Ba3RhN3", "space_group": "P6_3/m", "property": "orbital make-up of the electronic states", "method": {"name": "r²SCAN, with Löwdin's projections of the states", "program": "our DFT code", "known_error": "In our tests on 61 crystals, our DFT code and VASP agreed within 0.05 eV on a centre and 1 point on a share nine times in ten, but another choice of orbitals often changes a share by 10 to 60% of itself, and typically moves a centre by 0.1 eV, or by 0.3 for an early metal's d and 0.7 for a metal's p."}, "notes": ["Our DFT code projects the states on free atoms' orbitals, made orthogonal by Löwdin's method, and our own script averages over energy, so counts and shares are approximate.", "The remaining notes are on the crystal's structure and ground state.", "r²SCAN can give a metal moments that are too large, or that the real one lacks, and can choose the wrong order."], "caution": "Some of these results are doubtful; see the notes after them.", "structure": {"cell": {"a": 8.077, "c": 5.601}, "sites": [["Ba", "6h", 0.3648, 0.0977, 0.25], ["Rh", "2c", "1/3", "2/3", 0.25], ["N", "6h", 0.1141, 0.6897, 0.25]], "relaxed_in": "r²SCAN", "starting_structure": "a calculated one from the Open Quantum Materials Database"}, "values": {"filled_shells": null, "shares_at_the_fermi_level_percent": null}, "ground_state": {"method": "r²SCAN", "program": "our DFT code", "energy_above_hull_meV_per_atom": 82, "magnetic_order": "ferrimagnetic", "kind_of_order_is_decided_in_this_method": false}, "notes_on_the_results": {"notes": ["A run for this analysis departs from the ground state's: a moment differs by 0.16 μB. So one of the two isn't converged, or they are in different states. For that reason its figures, which follow, don't count as the crystal's values. Filled states per atom, of the shells that this analysis covers, with their centre, and in brackets their mean energies around the 10% and the 90% mark: Ba 5p, 6.0 electrons at −13.42 eV (−14.66 to −12.69); Rh 4d, 7.3 electrons at −4.06 eV (−5.57 to −0.70); N 2p, 4.3 electrons at −3.11 eV (−5.21 to −1.03). Energies are from the Fermi level, and states are counted down to −12 eV, or −17 for Ba 5p. A shell may have gaps between its marks, and a little weight in a distant band can pull either one far out.", "A run for this analysis departs from the ground state's: a moment differs by 0.16 μB. So one of the two isn't converged, or they are in different states. For that reason its figures, which follow, don't count as the crystal's values. States at the Fermi level, per eV and per atom of each element: Ba 5d 0.401, Rh 4d 0.695 and N 2p 0.358. So the states there are 36% Ba 5d, 21% Rh 4d, 32% N 2p and 11% in other orbitals. The d shell of Ba is wide enough to take in part of its neighbours' states, so its share can be too high. All the states, of both spins, per eV and atom: 0.476 at the Fermi level. Below it they average 0.509 over 0.3 eV and 0.381 over 1.5 eV, and above it 0.465 and 0.482. Within 1.5 eV of the Fermi level, and averaged over about 0.1 eV, that density is highest (0.96) at −0.40 eV, and stays above half of that from −0.58 to −0.03 eV. Unaveraged, it is under 0.002, as in a gap or a very light band, from about −1.92 to −1.02 eV.", "The remaining notes are on the crystal's structure and ground state.", "The magnetic order is undecided, since the lowest states are too close to rank with confidence."]}, "run_times": {"this_property": ["Our DFT code, r²SCAN single point with density of states, 4 runs (14 atoms, 1,200-point k-mesh for the density of states, spin-polarised): from 94 s (175 k-points) to 5.7 min (640 k-points) on 16 vCPUs (AMD EPYC), summing to 14 min.", "Of these, the runs added for the analysis of the shells (methods run: r²SCAN) used 1.9 vCPU-hours.", "Of these, the runs added for the analysis of the Fermi level (methods run: r²SCAN) used 1.9 vCPU-hours.", "A calculation may also rest on runs that weren't added for it."]}}